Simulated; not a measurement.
{"formula": "Cr2AlC", "space_group": "P6_3/mmc", "property": "relaxed structure and ground state", "method": {"name": "PBE", "program": "dft", "in_general": "The crystal is relaxed with density functional theory in a plane-wave PAW code, using PBE, a GGA functional, with spin. DFT starts from a learned potential's guess (PET-MAD or PET-OMat) where that lies near the starting structure, and from the starting structure too where the guess goes far. A few collinear magnetic orders are tried wherever a moment survives, and the relaxation keeps the starting symmetry unless such an order lowers it. All this is at 0 K, for perfectly ordered crystals, without zero-point energy, spin–orbit coupling, a Hubbard U or long-range dispersion forces."}, "values": {"volume_Å3_per_atom": 11.16, "density_g_per_cm3": 5.32, "formation_energy_eV_per_atom": -0.185, "band_gap_eV": 0.0, "magnetic_order": "antiferromagnetic", "net_spin_moment_μB_per_formula_unit": 0.0, "largest_atomic_spin_moment_μB": 0.58}, "structure": {"cell": {"a": 2.847, "c": 12.715}, "sites": [["Cr", "4f", "1/3", "2/3", 0.5844], ["Al", "2c", "1/3", "2/3", 0.25], ["C", "2a", 0, 0, 0]], "relaxed_in": "PBE", "starting_structure": "a calculated one from the Materials Project", "before_relaxation": {"space_group": "P6_3/mmc", "cell": {"a": 2.825, "c": 12.601}, "sites": [["Cr", "4f", "1/3", "2/3", 0.5851], ["Al", "2c", "1/3", "2/3", 0.25], ["C", "2a", 0, 0, 0]]}}, "notes_on_the_results": {"notes": ["Relaxed Cr₂AlC: space group P6_3/mmc, 8 atoms in the primitive cell, 11.16 Å³ per atom, 5.32 g/cm³", "Neighbours: Cr has 3 C at 1.96 Å, 3 Al at 2.67 Å and 9 Cr (3 at 2.70 and 6 at 2.85 Å). Al has 6 Cr at 2.67 Å and 6 Al at 2.85 Å [anticuboctahedron]. C has 6 Cr at 1.96 Å [CCr₆ octahedron].", "Formation energy: −0.185 eV per atom, from antiferromagnetic bcc Cr (space group Im-3m), fcc Al (space group Fm-3m) and graphite (space group P6_3/mmc).", "Magnetism: antiferromagnetic, with no net moment. Spins are opposed in 2/3 of the Cr–Cr pairs at 2.70 Å and in 2/3 at 2.85 Å. The spins form alternating (110) layers, 1.4 Å apart. The moments within atomic spheres, whose radii are about 0.4 of each atom's shortest bond and so grow with it, are Cr ±0.58 μB. DFT often gives a metal weak moments that the real one lacks, so these may not be real.", "This is the lowest state found from 16 collinear starts. On the structure relaxed from parallel spins, rougher runs with fewer k-points give the states these energies in meV per Cr, by the share of Cr–Cr pairs that are opposed: this order (2/3 at 2.70 Å), −6.3; 1/3 at 2.70 Å (0.3 μB on Cr), −0.3; no moments, 0. With each relaxed and with the full k-points, this state lies 6.4 meV per Cr below the state without moments.", "Band gap (PBE): none, so it is a metal. The density of states at the Fermi level, averaged over about 0.1 eV, is 0.67 per eV per atom."]}, "run_times": {"this_calculation": ["PBE single point, 18 runs: from 6 s (8 atoms, 432 k-points, light settings) to 27 s (8 atoms, 432 k-points, spin-polarised, light settings) on 4 vCPUs (Intel Xeon), summing to 4.6 min.", "PBE single point, 2 runs (16 atoms, spin-polarised): 14 s (600 k-points) and 17 s (504 k-points) on 16 vCPUs (AMD EPYC).", "PBE relaxation, 4 runs (8 atoms, 507 k-points): from 14 s (6 steps) to 43 s (spin-polarised, 8 steps) on 4 vCPUs (Intel Xeon), summing to 95 s.", "PBE relaxation, 3 runs (16 atoms, spin-polarised): from 9 s (216 k-points, 5 steps) to 14 s (180 k-points, 7 steps) on 16 vCPUs (AMD EPYC), summing to 35 s.", "PBE single point (8 atoms, 432 k-points, spin-polarised, light settings): 46 s on 4 vCPUs (Intel Xeon).", "PBE single point (8 atoms, 432 k-points, spin-polarised, light settings): 15 s on 16 vCPUs (AMD EPYC).", "PBE single point with band energies (16 atoms, 504 k-points, bands at 222 k-points, spin-polarised): 25 s on 16 vCPUs (Intel Xeon).", "Together these used 56 vCPU-minutes."]}}